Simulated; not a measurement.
{"formula": "FeBr3", "space_group": "R-3", "property": "electric field gradients and quadrupole couplings", "method": {"name": "r²SCAN+U+rVV10 (U = 2.5 eV on Fe)", "program": "dft", "known_error": "In our tests on 74 crystals, none a known magnet or with a U, 83 quadrupole couplings lay typically 10% from the measured ones, but small ones can be far off, and in four salts with nearly degenerate d orbitals Fe's Mössbauer splittings were mostly 1.6 to 3 times too large."}, "notes": ["The gradients are for atoms at rest. Vzz is the tensor's principal value of largest size. A coupling is the size of eQVzz/h, for the isotope's tabulated quadrupole moment Q (Stone, IAEA, INDC(NDS)-0833, 2021).", "The gradients are those of the magnetic state, whose order, uneven filling of the orbitals or slight distortion can give a site a gradient or an asymmetry that the structure's symmetry forbids. Where it makes a site's atoms differ, the largest is given. An NQR line leaves out the hyperfine field of that order, which would split it.", "The remaining notes are on the crystal's structure and ground state.", "In our tests on five chlorides and bromides, the gap in r²SCAN with a U was up to 1.5 eV too narrow.", "r²SCAN+U+rVV10 can choose the wrong magnetic order, or give one to a crystal that really has none."], "structure": {"cell": {"a": 6.43, "c": 18.416}, "sites": [["Fe", "6c", 0, 0, 0.1664], ["Br", "18f", 0.0009, 0.3529, 0.4202]], "relaxed_in": "r²SCAN+U+rVV10 (U = 2.5 eV on Fe)", "starting_structure": "a calculated one from the Materials Project"}, "values": {"sites": {"Fe": {"Vzz_1e21_V_per_m2": -0.21, "asymmetry": 0.0}, "Br": {"Vzz_1e21_V_per_m2": -24.2, "asymmetry": 0.24, "Vzz_axis": "at 90° to its shortest bond (to Fe)", "isotope": "79Br", "quadrupole_coupling_size_MHz": 181, "highest_NQR_line_MHz": 91.2}}}, "ground_state": {"method": "r²SCAN+U+rVV10", "program": "dft", "energy_above_hull_meV_per_atom": 0, "magnetic_order": "antiferromagnetic"}, "notes_on_the_results": {"notes": ["By Löwdin's projections, Br's p orbital along the axis of Vzz holds 1.93 electrons, and the two across it 1.75 each on average. These counts move charge from anions to cations, so they compare only between sites with like neighbours, and to about 0.03 electron. In our tests an imbalance of under 0.2 electron followed the gradient poorly."]}, "run_times": {"this_property": ["r²SCAN+U+rVV10 single point with electric field gradients (16 atoms, 100 k-points, spin-polarised): 20 s on 16 vCPUs (AMD EPYC).", "r²SCAN+U+rVV10 single point (16 atoms, 100 k-points, spin-polarised): 35 s on 16 vCPUs (AMD EPYC).", "Together these used 15 vCPU-minutes."]}}